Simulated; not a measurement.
{"formula": "C6H18N2O6S2Zn", "space_group": "C2/c", "property": "surface energy and band edges", "of": {"face": "(1 1 0)", "termination": "H, with C at 0.44 Å, O (out of HO) at 0.52 Å, H (out of HO) at 0.61 Å, Zn at 0.78 Å and S at 1.27 Å beneath it as cut"}, "method": {"name": "r²SCAN+rVV10 on a slab, with HSE06 for the band edges that are marked so", "program": "dft", "known_error": "In our tests on ten faces, ionisation energies were on average 0.4 eV off in HSE06 and 0.8 in r²SCAN, and up to 1.1 and 1.7 too low (MgO), and seven faces' affinities 0.3 and 0.4 eV off on average, and up to 0.9 and 1.2; the surface energy is untested."}, "notes": ["The band edges given are the crystal's own.", "Broken C–C bonds may be left dangling, and a face that rebonds can have a far lower energy and other band edges.", "The surface stress is rough: in our test on one face of a metal, it went from 0.8 to 1.9 N/m with the mesh and the thickness.", "Layers, chains or molecules can stay where the learned potential left them, with forces under the limit, so the outer atoms' moves are unsure.", "The cut isn't flat, but goes round some atoms.", "The cut breaks 4.8 Zn–O (1.93 Å), 2.4 H–C (1.10 Å) and 1.2 C–C (1.52 Å) bonds per nm², for the two new faces together.", "The slab is bare and stoichiometric. A learned potential (PET-OMat) chose its cut and starting positions, from which r²SCAN+rVV10 relaxed it, with its middle held. A reconstruction may have been missed.", "The remaining notes are on the crystal's structure and ground state.", "The gap in r²SCAN+rVV10 is typically 20 to 30% too narrow, by our tests."], "caution": "Some of these results are doubtful; see the notes after them.", "values": {"surface_energy_J_per_m2": 1.12, "ionisation_energy_eV": 6.36, "electron_affinity_eV": 1.17, "ionisation_energy_hse06_eV": 7.03, "electron_affinity_hse06_eV": 0.67, "work_function_eV": 4.74, "gap_at_face_eV": 0.0, "tensile_surface_stress_averaged_over_directions_N_per_m": -0.1, "outer_atoms_move_out_from_slab_middle_A": {"H": -0.07}}, "structure": {"cell": {"a": 20.112, "b": 8.481, "c": 8.037, "beta": 107.83}, "sites": [["N", "8f", 0.0903, 0.1403, 0.0031], ["H", "8f", 0.0474, 0.1986, 0.019], ["H", "8f", 0.0856, 0.1418, 0.8703], ["H", "8f", 0.0901, 0.0247, 0.0461], ["H", "8f", 0.1319, 0.1773, 0.3422], ["H", "8f", 0.1459, 0.3487, 0.0888], ["H", "8f", 0.1959, 0.0516, 0.3071], ["H", "8f", 0.1961, 0.1925, 0.0444], ["H", "8f", 0.2113, 0.3985, 0.413], ["H", "8f", 0.2245, 0.2027, 0.6532], ["Zn", "4e", 0, 0.4728, 0.25], ["C", "8f", 0.1557, 0.2222, 0.1043], ["C", "8f", 0.1776, 0.174, 0.2951], ["C", "8f", 0.2341, 0.2818, 0.4077], ["O", "8f", 0.0182, 0.3339, 0.4545], ["O", "8f", 0.0849, 0.4206, 0.75], ["O", "8f", 0.0898, 0.1497, 0.6601], ["S", "8f", 0.0908, 0.3181, 0.5968]], "relaxed_in": "r²SCAN+rVV10", "starting_structure": "a measured one from the Crystallography Open Database", "slab": {"atoms": 210, "thickness_A": 23.3, "surface_cell": {"a": 8.04, "b": 10.91, "gamma": 106.4}}}, "ground_state": {"method": "r²SCAN+rVV10", "program": "dft", "energy_above_hull_meV_per_atom": 134, "magnetic_order": "none"}, "notes_on_the_results": {"notes": ["Relaxing forms new H–C bonds of 1.08 Å in place of severed ones.", "It moves H atoms by up to 1.3 Å, so the values are of a face that has rearranged, and may no longer end as it was cut.", "The face has states of its own at the Fermi level. Moments or a larger reconstruction could open a gap and lower the energy.", "HSE06 was run on a mesh that is coarse for a slab with no gap, so its band edges are less sure.", "Another cut of this face, which the learned potential puts about as low or lower, wasn't calculated to the end or failed a check.", "The remaining notes are on the crystal's structure and ground state.", "Its volume ends 5% smaller than in the measured structure from which it began. The calculation leaves out thermal and zero-point expansion."]}, "run_times": {"this_property": ["The learned potential PET-OMat, first guess at the structure, which DFT may not use (70 atoms): 33 s on 4 vCPUs (AMD EPYC).", "The learned potential PET-OMat, screening and relaxations of candidate slabs, 8 runs: from 11 s (at most 128 atoms) to 13 min (at most 200 atoms, 1 face) on 16 vCPUs, summing to 47 min.", "r²SCAN+rVV10 single point, 19 runs: from 9 s (70 atoms, 3×3×3 k-mesh) to 8.4 min (210 atoms, 25 k-points, cell with vacuum) on 16 vCPUs, summing to 42 min.", "r²SCAN+rVV10 relaxation in a fixed cell, 4 runs (cell with vacuum): from 43 s (140 atoms, 4 k-points, 12 steps) to 7.5 min (210 atoms, 20 k-points, 21 steps) on 16 vCPUs, summing to 11 min.", "HSE06 single point with band energies (70 atoms, 9 k-points, bands at 1 k-point): 21 s on 16 vCPUs (Intel Xeon).", "r²SCAN+rVV10 single point with band energies, 2 runs (70 atoms, bands at 1 k-point): 7 s (15 k-points) and 8 s (9 k-points) on 16 vCPUs (AMD EPYC).", "HSE06 single point (140 atoms, 6 k-points, cell with vacuum): 4.5 min on 16 vCPUs (AMD EPYC).", "Together these used 28 vCPU-hours.", "These runs were for 6 cuts of its faces together."]}}